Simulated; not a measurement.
{"formula": "GdZn3As3", "space_group": "P6_3/mmc", "property": "magnetic ground state among collinear orders", "method": {"name": "r²SCAN", "program": "dft", "known_error": "On compounds whose moments are Gd's in our tests, it told rightly whether a magnet has a net moment or is an antiferromagnet in 74 of 88, and gave a net moment to 14 of the 68 antiferromagnets. Its competing phases and elements may have used any of our builds. Put on one zero, their energies agreed within 0.13 meV per atom in nine of ten, but about one magnetic run in fifty ended in another state."}, "notes": ["The moments are spins alone, and a site's is that within a sphere whose radius is about 0.4 of its atom's shortest bond.", "The nearest spins form triangles, whose three spins can't all be opposed. So a non-collinear order, which this search leaves out, may be lower."], "caution": "Some of these results are doubtful; see the notes after them.", "structure": {"cell": {"a": 4.124, "c": 20.44}, "sites": [["Gd", "2a", 0, 0, 0], ["Zn", "2c", "1/3", "2/3", 0.25], ["Zn", "4f", "1/3", "2/3", 0.6285], ["As", "2d", "1/3", "2/3", 0.75], ["As", "4f", "1/3", "2/3", 0.0848]], "relaxed_in": "r²SCAN", "starting_structure": "a calculated one, made by putting other elements into a structure from the Materials Project or the Crystallography Open Database and relaxing it with the learned potential PET-OMat"}, "values": {"magnetic_order": "antiferromagnetic", "kind_of_order_is_decided_in_this_method": true, "net_moment_μB_per_formula_unit": 0.0, "site_moments_μB": {"Gd": [7.0, -7.0]}, "list_of_orders": [{"order": "spins opposed in 2/3 of the Gd–Gd pairs at 4.12 Å, 1/3 at 7.14 Å and none at 10.22 Å", "energy_meV_per_magnetic_atom": -2.0}, {"order": "the ground state's order (spins opposed in 2/3 of the Gd–Gd pairs at 4.12 Å, 2/3 at 7.14 Å and all at 10.22 Å)", "energy_meV_per_magnetic_atom": -2.0}, {"order": "spins opposed in 2/3 of the Gd–Gd pairs at 4.12 Å, 2/3 at 7.14 Å and half at 10.22 Å", "energy_meV_per_magnetic_atom": -2.0}, {"order": "spins opposed in 2/3 of the Gd–Gd pairs at 4.12 Å, 2/3 at 7.14 Å and none at 10.22 Å", "energy_meV_per_magnetic_atom": -1.9}, {"order": "parallel spins", "energy_meV_per_magnetic_atom": 0}]}, "ground_state": {"method": "r²SCAN", "program": "dft", "energy_above_hull_meV_per_atom": 0}, "notes_on_the_results": {"notes": ["By their coarse meshes of k-points, the list's energies can be several meV off.", "Spins are opposed in 2/3 of the Gd–Gd pairs at 4.12 Å. The spins form alternating (102) layers, 3.4 Å apart.", "This is the lowest state found from seven collinear starts. The list's distances and energies, per Gd, are from rougher runs with fewer k-points, on the structure relaxed from parallel spins. With the full k-points, and relaxed only where that promised a gain, this state lies 1.8 meV per Gd below parallel spins. Relaxing this order promised next to no gain, so its structure is the one to which the parallel start relaxed. The list leaves out further states, from −0.3 up.", "In r²SCAN, a gap as narrow as this crystal's is often half the real one, or less."]}}